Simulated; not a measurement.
{"formula": "YMgAlSe4", "space_group": "Imma", "property": "point defect", "of": {"defect": "Er on Y's site"}, "method": {"name": "r²SCAN+rVV10 supercell at one k-point, searched from several starting structures in PBEsol, corrected for its size, and set against HSE06's band edges, with the 4f electrons of Er held in the core, as many as Er³⁺ has", "program": "VASP 6.6.1, with our DFT code for the band edges and the permittivity, and pydefect 0.10.1 for the correction", "known_error": "This sort of defect wasn't checked systematically, but donors' levels deeper than 0.1 eV were 0.4 eV from measured ones on average, and anion vacancies' 0.6 eV; any level at which the 4f shell of Er gains or loses an electron is missing, and so is any charge that needs one; formation energies were 0.5 eV off for Schottky and Frenkel pairs, nearly all in halides, and a like calculation of neutral oxygen vacancies was 0.8 eV off."}, "notes": ["Charges from +2 to −2 were calculated, in a supercell of 56 atoms whose images lie 11.1 Å apart. There, at one mean-value k-point, away from Γ, VASP relaxed 14 defect structures with PBEsol, and then, with r²SCAN+rVV10, the best at each charge that the defect held. A relaxation stops, often at its first step in the second functional, once it is predicted to gain under 4 meV more in the first or 8 meV in the second, and that gain is counted. One that runs out of steps may have up to 50 meV left. The size correction (after Kumagai and Oba) uses a static permittivity of 11.8 to 13.5 by axis.", "The 4f electrons of Er are held in the core, so any band edge, level or trapping that they would bring is left out.", "An electron that might trap itself beside it wasn't sought. Only the nearest neighbours are listed, so longer bonds may be left out."], "caution": "Some of these results are doubtful; see the notes after them.", "structure": {"cell": {"a": 7.867, "b": 7.874, "c": 11.121}, "sites": [["Y", "4c", 0.25, 0.25, 0.25], ["Mg", "4a", 0, 0, 0], ["Al", "4e", 0, 0.25, 0.619], ["Se", "8h", 0, 0.0065, 0.7524], ["Se", "8i", 0.2408, 0.25, 0.9963]], "relaxed_in": "r²SCAN+rVV10", "starting_structure": "a calculated one from the Alexandria database"}, "values": {"host_band_gap_eV": 1.4, "stable_charges": [0], "transition_levels": [], "formation_energy_with_fermi_level_at_valence_band_top_eV": {"0": 0.01}, "formation_energy_with_fermi_level_in_mid_gap_eV": 0.01, "growth_for_these_energies": {"favours_the_defect": "most", "chemical_potentials_from_elements_at_0_K_eV": {"Er": -5.1, "Y": -5.13}, "in_equilibrium_with": ["the phases into which the crystal would decompose, in its place", "solid MgSe from the Materials Project", "solid Y₂Se₃ from the Materials Project", "solid Er₂MgSe₄ from the Materials Project"]}}, "ground_state": {"method": "r²SCAN+rVV10", "program": "our DFT code", "energy_above_hull_meV_per_atom": 58, "magnetic_order": "none"}, "notes_on_the_results": {"notes": ["Aligned by the mean electrostatic potential, HSE06's valence-band top lies 0.32 eV below r²SCAN+rVV10's, and its conduction-band bottom 0.05 eV above r²SCAN+rVV10's, whose gap is 1.03 eV with the supercell's settings. Unless it is said below, a deep level stays put while those edges move, so its depth changes by that edge's shift.", "The defect is neutral at every Fermi level, with no level in the gap.", "At a charge of 0, it has 6 Se at 2.80 Å, where Y had 6 Se at 2.82 Å.", "These energies put the crystal 58 meV per atom above its competing phases of other formulas, so it is taken as level with them, which narrows the chemical potentials' range or fixes them.", "No growth is in equilibrium with so unstable a crystal. Its own atoms' chemical potentials are on average 0.06 eV higher than those that are used, and one element's may be many times that, which would shift the formation energies, but not the levels.", "The remaining notes are on the crystal's structure and ground state.", "At its size, the gap in r²SCAN+rVV10 is typically 20 to 40% too narrow, by our tests, and can be under half the real one."]}, "run_times": {"this_property": ["Our DFT code, r²SCAN single point, 2 runs (14 atoms): 8 s (3×3×3 k-mesh) and 18 s (5×5×5 k-mesh) on 4 vCPUs (AMD EPYC).", "Our DFT code, r²SCAN single point with band energies (14 atoms, 3×3×3 k-mesh, bands at 47 k-points): 10 s on 16 vCPUs (AMD EPYC).", "Our DFT code, r²SCAN single point with band energies, 2 runs (14 atoms): 11 s (3×3×3 k-mesh, bands at 5 k-points) and 13 s (4×4×4 k-mesh, bands at 4 k-points) on 4 vCPUs.", "Our DFT code, HSE06 single point (14 atoms, 48 k-points): 2.2 min on 16 vCPUs (Intel Xeon).", "Our DFT code, r²SCAN DFPT Γ-point phonons, permittivity and Born charges with their ground state (14 atoms, 72 k-points, further k-points of its own for the field's response): 60 s on 16 vCPUs (AMD EPYC).", "pydefect, finite-size charge corrections, 13 runs: 2 to 3 s each on 4 vCPUs (Intel Xeon), summing to 32 s.", "Its runs, timed or not, include those on the perfect crystal, and any on an element, but not those behind its hull of competing phases."]}}